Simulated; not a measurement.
{"formula": "Cu2AuSn", "space_group": "Ama2", "property": "electric field gradients and quadrupole couplings", "method": {"name": "r²SCAN", "program": "dft", "known_error": "These runs use's own PAW data, which differ from the ground state's."}, "notes": ["The gradients are for atoms at rest. Vzz is the tensor's principal value of largest size. A coupling is the size of eQVzz/h, for the isotope's tabulated quadrupole moment Q (Stone, IAEA, INDC(NDS)-0833, 2021). A site's number counts its element's sites in the structure's order.", "Spin–orbit coupling is left out, which can move the gradients at and beside Au and Sn. In our tests it moved some heavy elements' by next to nothing, and Bi's in Bi₂Se₃ by over half."], "caution": "Some of these results are doubtful; see the notes after them.", "structure": {"cell": {"a": 4.36, "b": 10.33, "c": 5.69}, "sites": [["Cu", "4b", 0.25, 0.0707, 0], ["Cu", "4b", 0.25, 0.3548, 0.2824], ["Au", "4b", 0.25, 0.0926, 0.5235], ["Sn", "4b", 0.25, 0.3327, 0.7503]], "relaxed_in": "r²SCAN", "starting_structure": "a calculated one from the Alexandria database"}, "values": {"sites": {"Cu1": {"Vzz_1e21_V_per_m2": -1.08, "asymmetry": 0.95, "isotope": "63Cu", "quadrupole_coupling_size_MHz": 5.75, "highest_NQR_line_MHz": 3.28}, "Cu2": {"Vzz_1e21_V_per_m2": -1.67, "asymmetry": 0.82, "isotope": "63Cu", "quadrupole_coupling_size_MHz": 8.88, "highest_NQR_line_MHz": 4.91}, "Au": {"Vzz_1e21_V_per_m2": 7.34, "asymmetry": 0.33, "Vzz_axis": "along b", "isotope": "197Au", "quadrupole_coupling_size_MHz": 97.1, "highest_NQR_line_MHz": 49.4}, "Sn": {"Vzz_1e21_V_per_m2": 6.76, "asymmetry": 0.12}}}, "ground_state": {"method": "r²SCAN", "program": "dft", "energy_above_hull_meV_per_atom": 100, "magnetic_order": "none"}, "notes_on_the_results": {"notes": ["By Löwdin's projections in the DFT code, Au's d orbitals hold 9.68 electrons, and dxy + dx²−y² − (dxz + dyz)/2 − dz² is −0.01, with z along the axis of Vzz. These counts move charge from anions to cations, so they compare only between sites with like neighbours, and to about 0.03 electron. A positive imbalance makes Vzz more positive, but uneven p orbitals, which aren't counted, often outweigh it.", "The gradient at Au is less sure than the known error says. Those of linear gold(I) were 11 to 38% too small, and those of square-planar gold(III) up to 1.9 mm/s off, most of all where the measured one is near zero.", "At Cu1, Cu2 and Sn, a coarser mesh of k-points may change the gradient by up to a quarter, or by 0.04 × 10²¹ V/m² where it is small.", "Where the asymmetry is near 1, Vzz's sign and axis say little."]}, "run_times": {"this_property": ["r²SCAN single point with electric field gradients (8 atoms, 3,120 k-points): 2.0 min on 4 vCPUs (Intel Xeon).", "r²SCAN single point with electric field gradients on a coarser k-mesh as a check (8 atoms, 1,536 k-points): 73 s on 4 vCPUs (Intel Xeon).", "r²SCAN single point (8 atoms, 720 k-points): 93 s on 4 vCPUs (Intel Xeon).", "Together these used 19 vCPU-minutes."]}}